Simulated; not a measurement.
{"formula": "Co4Al13", "space_group": "C2/m", "property": "orbital make-up of the electronic states", "method": {"name": "r²SCAN, with Löwdin's projections of the states", "program": "our DFT code", "known_error": "In our tests on 61 crystals, our DFT code and VASP agreed within 0.05 eV on a centre and 1 point on a share nine times in ten, but another choice of orbitals often changes a share by 10 to 60% of itself, and typically moves a centre by 0.1 eV, or by 0.3 for an early metal's d and 0.7 for a metal's p."}, "notes": ["Our DFT code projects the states on free atoms' orbitals, made orthogonal by Löwdin's method, and our own script averages over energy, so counts and shares are approximate.", "A shell's centre is the mean energy of the middle 80% of its filled states, over all its element's atoms, and its marks are the means around their 10% and 90% points. Its count includes its share of the bonds, so a formally empty shell has one too.", "Energies are from the Fermi level, and states are counted down to −12 eV, or −17 for Al 3p. A shell may have gaps between its marks, so its centre is a mean and needn't be a level. Weight in a distant band can pull a mark far out, and the centre too.", "Densities of states are of both spins, and are converged to about 5%, except beside narrow peaks and in dips. Those at the Fermi level are averaged over about 0.1 eV, so beside a steep edge they take in its tail.", "The rest of the states lies in shells that aren't named, such as most elements' outer s, or in no orbital, as between the atoms. Most metals' empty p shells aren't projected on, so their neighbours' counts and shares take in part of that weight.", "The remaining notes are on the crystal's structure and ground state.", "r²SCAN puts the magnetic metals Cr, Fe and Co too low in energy beside many of their compounds, so one that has been made can seem unstable, most of all where that element is among its competing phases."], "structure": {"cell": {"a": 16.837, "b": 4.096, "c": 7.66, "beta": 116.29}, "sites": [["Co", "4i", 0.2054, 0, 0.6951], ["Co", "4i", 0.4879, 0, 0.7705], ["Al", "2a", 0, 0, 0], ["Al", "4i", 0.085, 0, 0.3787], ["Al", "4i", 0.0929, 0, 0.8154], ["Al", "4i", 0.2454, 0, 0.1171], ["Al", "4i", 0.2987, 0, 0.5201], ["Al", "4i", 0.3734, 0, 0.9096], ["Al", "4i", 0.4158, 0, 0.3959]], "relaxed_in": "r²SCAN", "starting_structure": "a calculated one from the Open Quantum Materials Database"}, "values": {"filled_shells": {"Co 3d": {"electrons_per_atom": 8.1, "centre_eV": -2.36, "lower_mark_eV": -4.0, "upper_mark_eV": -1.3}, "Al 3p": {"electrons_per_atom": 2.2, "centre_eV": -4.65, "lower_mark_eV": -9.0, "upper_mark_eV": -1.4}}, "states_at_the_fermi_level_per_eV_per_atom": 0.22, "mean_states_per_eV_per_atom_in_ranges_from_the_fermi_level": {"−1.5 to 0 eV": 0.32, "−0.3 to 0 eV": 0.25, "0 to 0.3 eV": 0.23, "0 to 1.5 eV": 0.4}, "shares_at_the_fermi_level_percent": {"Al 3p": 45, "Co 3d": 38, "the rest": 16}, "states_at_the_fermi_level_per_eV_per_atom_of_its_element": {"Co 3d": 0.36, "Al 3p": 0.13}}, "ground_state": {"method": "r²SCAN", "program": "our DFT code", "energy_above_hull_meV_per_atom": 49, "magnetic_order": "none"}, "notes_on_the_results": {"notes": ["Within 1.5 eV of the Fermi level the density of states, per eV and atom and averaged over about 0.1 eV, is highest (0.68) at the lower end of that range. Within 1.5 eV of the Fermi level it is lowest (0.15) at −0.60 eV.", "The remaining notes are on the crystal's structure and ground state.", "Another structure of this formula, in space group Pnnm, lies 43 meV per atom below the crystal."]}, "run_times": {"this_property": ["Our DFT code, r²SCAN single point with density of states (17 atoms, 405 k-points, 2,890-point k-mesh for the density of states): 71 s on 16 vCPUs (AMD EPYC)."]}}